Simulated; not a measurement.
{"formula": "W3Mo5", "space_group": "Cmmm", "property": "plasma frequency and Fermi velocity", "method": {"name": "r²SCAN", "program": "The DFT code and BoltzTraP2 26.3.1", "known_error": "In our tests on 28 metals, its plasma frequencies missed the measured ones by 13% in the median and were mostly too high, most of all in the magnets Fe and FeSn, at 1.7 and 2.6 times the measured."}, "notes": ["BoltzTraP2 interpolated the bands from 13875 irreducible k-points. The sums over the Fermi surface are at 300 K, without spin–orbit coupling. The plasma frequency is Drude's, unscreened. All electrons are taken to have one mean free path λ, which isn't calculated. Correlations that make electrons heavier are left out."], "values": {"plasma_frequency_eV": 7.41, "rms_fermi_velocity_1e5_m_per_s": 8.05, "resistivity_times_mean_free_path_1e-16_ohm_m2": 7.52, "lowest_plasma_frequency_eV": 7.32, "highest_plasma_frequency_eV": 7.52, "resistivity_times_mean_free_path_along_best_axis_1e-16_ohm_m2": 7.29, "resistivity_times_mean_free_path_along_worst_axis_1e-16_ohm_m2": 7.71}, "structure": {"cell": {"a": 6.311, "b": 8.935, "c": 4.467}, "sites": [["W", "2a", 0, 0, 0], ["W", "4j", 0, 0.2493, 0.5], ["Mo", "2b", 0.5, 0, 0], ["Mo", "4e", 0.25, 0.25, 0], ["Mo", "4h", 0.2503, 0, 0.5]], "relaxed_in": "r²SCAN", "starting_structure": "a calculated one from the Alexandria database"}, "ground_state": {"method": "r²SCAN", "program": "dft", "energy_above_hull_meV_per_atom": 2, "magnetic_order": "none"}, "notes_on_the_results": {"notes": ["The plasma frequency is 7.52 eV along a, 7.41 along b and 7.32 along c, with a root mean square of 7.41. On their own k-mesh, these sums have 0.51 states per eV and atom at the Fermi level.", "The resistivity times λ is 7.29 × 10⁻¹⁶ Ω m² along a, 7.56 along b and 7.71 along c, with a harmonic mean of 7.52."]}, "run_times": {"this_property": ["r²SCAN single point with band energies (8 atoms, 441 k-points, bands at 115 k-points): 18 s on 4 vCPUs (AMD EPYC).", "r²SCAN single point with band energies, 24 runs (8 atoms, 441 k-points): from 7 s (bands at 320 k-points) to 34 s (bands at 1,238 k-points) on 16 vCPUs (AMD EPYC), summing to 7.7 min.", "BoltzTraP2, band interpolation and Boltzmann transport, 4 runs (8 atoms, 11 bands): from 21 s (115 irreducible k-points) to 48 s (1,793 irreducible k-points) on 4 vCPUs (AMD EPYC), summing to 1.9 min.", "BoltzTraP2, band interpolation and Boltzmann transport, 2 runs (8 atoms, 11 bands): 92 s (4,950 irreducible k-points) and 15 min (13,875 irreducible k-points) on 32 vCPUs (Intel Xeon).", "Together these used 11 vCPU-hours."]}}